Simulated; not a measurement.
{"formula": "Y4IrAl3", "space_group": "Pmm2", "property": "electric field gradients and quadrupole couplings", "method": {"name": "r²SCAN", "program": "dft", "known_error": "These runs use the DFT code's usual PAW data, as the ground state did."}, "notes": ["The gradients are for atoms at rest. Vzz is the tensor's principal value of largest size. A coupling is the size of eQVzz/h, for the isotope's tabulated quadrupole moment Q (Stone, IAEA, INDC(NDS)-0833, 2021). A site's number counts its element's sites in the structure's order.", "Spin–orbit coupling is left out, which can move the gradients at and beside Ir. In our tests it moved some heavy elements' by next to nothing, and Bi's in Bi₂Se₃ by over half.", "The gradients are those of the magnetic state, whose order, uneven filling of the orbitals or slight distortion can give a site a gradient or an asymmetry that the structure's symmetry forbids. Where it makes a site's atoms differ, the largest is given. An NQR line leaves out the hyperfine field of that order, which would split it."], "caution": "The crystal's structure or ground state is in some doubt; see the notes after the results.", "structure": {"cell": {"a": 3.934, "b": 4.379, "c": 11.147}, "sites": [["Y", "1a", 0, 0, 0], ["Y", "1b", 0, 0.5, 0.319], ["Y", "1c", 0.5, 0, 0.5348], ["Y", "1d", 0.5, 0.5, 0.8049], ["Ir", "1a", 0, 0, 0.7279], ["Al", "1b", 0, 0.5, 0.6012], ["Al", "1c", 0.5, 0, 0.2323], ["Al", "1d", 0.5, 0.5, 0.0947]], "relaxed_in": "r²SCAN", "starting_structure": "a calculated one from the Alexandria database"}, "values": {"sites": {"Y1": {"Vzz_1e21_V_per_m2": -3.84, "asymmetry": 0.46}, "Y2": {"Vzz_1e21_V_per_m2": 1.83, "asymmetry": 0.39}, "Y3": {"Vzz_1e21_V_per_m2": -3.5, "asymmetry": 0.69}, "Y4": {"Vzz_1e21_V_per_m2": 2.99, "asymmetry": 0.59}, "Ir": {"Vzz_1e21_V_per_m2": 22.6, "asymmetry": 0.78, "Vzz_axis": "along a", "isotope": "191Ir", "quadrupole_coupling_size_MHz": 446, "highest_NQR_line_MHz": 245}, "Al1": {"Vzz_1e21_V_per_m2": 2.71, "asymmetry": 0.56, "isotope": "27Al", "quadrupole_coupling_size_MHz": 9.59, "highest_NQR_line_MHz": 2.73}, "Al2": {"Vzz_1e21_V_per_m2": 1.88, "asymmetry": 0.07, "isotope": "27Al", "quadrupole_coupling_size_MHz": 6.68, "highest_NQR_line_MHz": 2.0}, "Al3": {"Vzz_1e21_V_per_m2": 2.07, "asymmetry": 0.51, "isotope": "27Al", "quadrupole_coupling_size_MHz": 7.33, "highest_NQR_line_MHz": 2.1}}}, "ground_state": {"method": "r²SCAN", "program": "dft", "energy_above_hull_meV_per_atom": 68, "magnetic_order": "ferromagnetic", "kind_of_order_is_decided_in_this_method": false}, "notes_on_the_results": {"notes": ["By Löwdin's projections in the DFT code, Ir's d orbitals hold 8.14 electrons, and dxy + dx²−y² − (dxz + dyz)/2 − dz² is −0.10, with z along the axis of Vzz. These counts move charge from anions to cations, so they compare only between sites with like neighbours, and to about 0.03 electron. A positive imbalance makes Vzz more positive, but uneven p orbitals, which aren't counted, often outweigh it.", "The gradient at Ir is less sure than the known error says.", "At Y1, Y2, Y3, Y4, Al1, Al2 and Al3, a coarser mesh of k-points may change the gradient by up to a quarter, or by 0.04 × 10²¹ V/m² where it is small.", "The remaining notes are on the crystal's structure and ground state.", "The magnetic order is undecided, since a rougher run with opposed spins, which are slight within the atomic spheres, ended near or below parallel spins and wasn't followed up. DFT often gives a metal weak moments that the real one lacks, so this one's may not be real."]}, "run_times": {"this_property": ["r²SCAN single point with electric field gradients (8 atoms, 2,100 k-points, spin-polarised): 6.2 min on 16 vCPUs (Intel Xeon).", "r²SCAN single point with electric field gradients on a coarser k-mesh as a check (8 atoms, 968 k-points, spin-polarised): 11 min on 4 vCPUs (Intel Xeon).", "r²SCAN single point (8 atoms, 432 k-points, spin-polarised): 34 s on 16 vCPUs (AMD EPYC).", "Together these used 2.5 vCPU-hours."]}}